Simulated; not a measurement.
{"formula": "Ca2GeI6", "space_group": "P-31m", "property": "refractive index and optical absorption", "method": {"name": "r²SCAN+rVV10 by independent particles, moved to HSE06's gap, without excitons, local fields, phonons or spin–orbit coupling", "program": "dft", "known_error": "In our tests on 54 crystals with direct gaps over 1.2 eV, it missed the refractive index measured below the gap by 3% on average, while Abbe numbers were about a quarter too high, and absorption near the edge was often only half the measured."}, "notes": ["Local fields would lower the index and the absorption most for light polarised perpendicular to its layers. In our tests on four layered semiconductors, that index less the one within the layers was 0.2 to 0.6 too high, so a large birefringence may be half the real one, and a small one many times too small or of the wrong sign.", "The onsets share the error of HSE06's gap. In our tests on 31 oxides and halides of Zn, Cd, Ga, In, Ge, Sn or Sb, HSE06's gap was nearly always narrower than the measured one, by 0.55 eV on average.", "The remaining notes are on the crystal's structure and ground state.", "The gap of a halide in r²SCAN+rVV10 is typically 25 to 35% too narrow, by our tests.", "With spin–orbit coupling a gap in r²SCAN+rVV10 is usually too narrow, so it needn't be nearer the real one than the gap without."], "caution": "Some of these results are doubtful; see the notes after them.", "structure": {"cell": {"a": 7.613, "c": 6.947}, "sites": [["Ca", "2c", "1/3", "2/3", 0], ["Ge", "1a", 0, 0, 0], ["I", "6k", 0.3231, 0, 0.2526]], "relaxed_in": "r²SCAN+rVV10", "starting_structure": "a calculated one from the Alexandria database"}, "values": {"refractive_index_at_long_wavelengths": 2.2, "electronic_permittivity": 4.84, "refractive_index_at_589_nm": 2.33, "refractive_index_at_589_nm_by_polarisation": {"across c": 2.34, "along c": 2.29}, "birefringence_at_long_wavelengths": 0.041, "birefringence_at_589_nm": 0.053, "abbe_number": 12, "onset_of_direct_absorption_at_1_per_μm_eV": 3.75, "onset_above_band_gap_eV": 0.0, "onset_of_direct_absorption_at_10_per_μm_eV": 3.83, "direct_absorption_at_589_nm_per_μm": 0, "efficiency_of_an_ideal_solar_cell_0.5_μm_thick_by_direct_absorption_percent": 0.4}, "ground_state": {"method": "r²SCAN+rVV10", "program": "dft", "energy_above_hull_meV_per_atom": 4, "magnetic_order": "none"}, "notes_on_the_results": {"notes": ["Every transition is moved up by 0.46 eV, which makes the least direct gap 3.75 eV, as in HSE06. That is also its band gap.", "The transition across r²SCAN+rVV10's least direct gap, at A, is allowed: its Kane energy 2|p|²/m is 5.93 eV, as a mean over polarisations (6.1 across c and 5.7 along c). That is summed over the 3 transitions within about 0.03 eV of the lowest.", "The polarisations' onsets lie close together: their spread, from where one reaches 1 per μm to where all do, is 0.01 eV.", "Up to 11 eV, the mean ε₂, smoothed by 0.1 eV, has peaks of 7.2 at 4.1 eV, 8.2 at 4.9 eV, 5.5 at 6.8 eV and 5.7 at 7.8 eV.", "Spin–orbit coupling, which is left out, narrows the least direct gap by 0.13 eV, and may move the onsets by as much."]}, "run_times": {"this_property": ["HSE06 single point with band energies (9 atoms, 3×3×3 k-mesh, bands at 4 k-points): 22 s on 16 vCPUs (AMD EPYC).", "r²SCAN+rVV10 single point with independent-particle optics (9 atoms, 4×4×4 k-mesh, 137 bands, k·p interpolation between the k-points): 46 s on 4 vCPUs (AMD EPYC).", "r²SCAN+rVV10 single point with independent-particle optics (9 atoms, 4×4×4 k-mesh, 1 k-point for the optics, 34 empty bands): 29 s on 4 vCPUs (AMD EPYC).", "Together these used 11 vCPU-minutes."]}}